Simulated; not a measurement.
{"formula": "NbVO5", "space_group": "Pnma", "property": "Seebeck coefficient against doping and temperature", "of": {"carriers": "electrons"}, "method": {"name": "Boltzmann equation at a constant relaxation time, on HSE06's bands with spin–orbit coupling, as our own script fitted them to its levels and r²SCAN's", "program": "The DFT code and BoltzTraP2 26.3.1", "known_error": "In our only tests with gaps over 1 eV in r²SCAN, on three oxides and TiCoSb, whose gaps reach 2.2 eV, it fell short of all 14 measured coefficients, typically by a third. Our checks add no k-points between the lines that a note describes, so a value can occasionally be off by several times what they show, above all where many bands cross near an edge, as in a supercell."}, "notes": ["Each mass is that of one parabolic band with as many electrons and the same conductivity or Seebeck coefficient.", "The values without an axis are for grains of all orientations side by side.", "While one sign of carrier conducts, the coefficient depends on how the relaxation time changes with energy, and not on its length. The second set of values has scattering in proportion to the density of states, which in doped crystals missed measurements by more, nearly always falling short, and sometimes had the wrong sign.", "The highest power factor is sought among the dopings of 10¹⁷ to 10²¹ per cm³ that give the coefficient the carriers' own sign, and leave the Fermi level within 0.5 eV of the gap.", "Doping only moves the Fermi level in the static crystal's bands, which is crude at 10²¹ per cm³. Phonon drag and polarons are left out, and whether the crystal can be so doped or so heated isn't calculated.", "The remaining notes are on the crystal's structure and ground state.", "In our tests on thirteen oxides of pentavalent V, the gap in r²SCAN was from 13% narrower than the measured one to 30% wider, and more often wider."], "structure": {"cell": {"a": 11.901, "b": 5.557, "c": 6.983}, "sites": [["Nb", "4c", 0.0588, 0.25, 0.1564], ["V", "4c", 0.346, 0.25, 0.9704], ["O", "4a", 0, 0, 0], ["O", "4c", 0.2045, 0.25, 0.0285], ["O", "4c", 0.4235, 0.25, 0.1773], ["O", "8d", 0.1237, 0.5012, 0.3425]], "relaxed_in": "r²SCAN", "starting_structure": "a calculated one from the Materials Cloud three-dimensional crystals database, as copied in the data set Massive Atomic Diversity"}, "values": {"net_doping_per_cm3": [1e+18, 1e+19, 1e+20, 1e+21], "seebeck_coefficient_microvolt_per_K": {"300 K": [-498, -304, -133, -45], "600 K": [-601, -404, -217, -88], "900 K": [-669, -471, -279, -124]}, "seebeck_coefficient_with_scattering_by_density_of_states_microvolt_per_K": {"300 K": [-424, -234, -85, 23], "600 K": [-527, -330, -147, -7], "900 K": [-586, -389, -197, -39]}, "seebeck_coefficient_by_axis_microvolt_per_K": {"a": {"300 K": [-494, -300, -130, -24], "600 K": [-591, -394, -205, -65], "900 K": [-651, -453, -260, -102]}, "b": {"300 K": [-507, -313, -140, -72], "600 K": [-623, -426, -240, -115], "900 K": [-698, -500, -308, -146]}, "c": {"300 K": [-492, -299, -129, -19], "600 K": [-589, -391, -202, -60], "900 K": [-649, -451, -258, -103]}}, "conductivity_over_relaxation_time_1e18_per_ohm_m_s": {"300 K": [0.038, 0.38, 3.6, 24], "600 K": [0.034, 0.33, 3.2, 22], "900 K": [0.028, 0.28, 2.7, 20]}, "conductivity_over_relaxation_time_by_axis_1e18_per_ohm_m_s": {"a": {"300 K": [0.036, 0.36, 3.3, 18], "600 K": [0.03, 0.3, 2.8, 16], "900 K": [0.023, 0.23, 2.2, 14]}, "b": {"300 K": [0.037, 0.37, 3.7, 34], "600 K": [0.036, 0.36, 3.5, 33], "900 K": [0.034, 0.34, 3.3, 30]}, "c": {"300 K": [0.043, 0.42, 3.9, 20], "600 K": [0.035, 0.35, 3.3, 18], "900 K": [0.027, 0.27, 2.5, 16]}}, "fermi_level_above_the_conduction_band_bottom_eV": {"300 K": [-0.08, -0.02, 0.07, 0.26], "600 K": [-0.22, -0.1, 0.03, 0.24], "900 K": [-0.4, -0.22, -0.03, 0.21]}, "conductivity_mass_in_electron_masses": {"300 K": [0.73, 0.74, 0.77, 1.2], "600 K": [0.84, 0.84, 0.88, 1.3], "900 K": [1.0, 1.0, 1.1, 1.4]}, "seebeck_mass_in_electron_masses": {"300 K": [1.0, 1.0, 1.1, 1.5], "600 K": [1.2, 1.2, 1.2, 1.6], "900 K": [1.3, 1.3, 1.3, 1.6]}, "highest_power_factor_over_relaxation_time_1e10_W_per_m_K2_s": {"300 K": 6.5, "600 K": 18, "900 K": 31}, "doping_at_that_power_factor_per_cm3": {"300 K": 1e+20, "600 K": 4e+20, "900 K": 7e+20}, "seebeck_coefficient_at_that_power_factor_microvolt_per_K": {"300 K": -131, "600 K": -128, "900 K": -141}, "gap_of_these_bands_eV": 3.27}, "ground_state": {"method": "r²SCAN", "program": "dft", "energy_above_hull_meV_per_atom": 0, "magnetic_order": "none"}, "notes_on_the_results": {"notes": ["The bands are r²SCAN's, corrected by a fit to HSE06's own levels at 35 k-points. Near the edges the fit misses a point that is left out of it by about 2 meV, on average.", "The bands have a gap of 3.27 eV, against a gap of 2.33 eV in r²SCAN with spin–orbit coupling.", "Within 0.3 eV of their bottom, the conduction bands have minima at Γ (one valley), at Γ (one valley, 0.03 eV higher) and at a point near k = (0.39, 0.03, 0.02) (2 valleys, 0.29 eV higher). Here k is in the reciprocal axes of the conventional cell. Valleys with a barrier of under 15 meV between them count as one. Where two bands cross, the interpolation can make the crossing look like a valley.", "The sums count the calculated bands' states within 1.2 eV of the band edges, with BoltzTraP2's limit on the Fermi function's argument (fd._FD_XMAX) set to 60. For the second set, our script finds the mean squared velocity at each energy in bins of 0.005 meV, on up to eight randomly shifted k-meshes.", "BoltzTraP2 interpolated the bands from 378 k-points that symmetry leaves distinct, and misses further points near the edges by about 2 meV. The crystal's lattice planes lie up to 11.9 Å apart, so each k-point near a band edge was put on a line of 16 across the zone, at right angles to those planes. As a check, the sums were repeated with lines of half as many, and with a Fourier series that is smoother from one line to the next, each time with other random shifts. That changes the given tables of Seebeck coefficients and conductivities by 3% or less, with a coefficient's size taken as at least 86 μV/K and at most 500."]}, "run_times": {"this_property": ["r²SCAN+SOC single point with band energies, 10 runs (28 atoms, 24 k-points): from 20 s (bands at 5 k-points) to 2.2 min (bands at 58 k-points) on 16 vCPUs, summing to 10 min.", "Gaussian-process model of a hybrid's correction to the bands, 3 runs: 1 to 2 s each on 4 vCPUs (AMD EPYC), summing to 5 s.", "HSE06+SOC single point with band energies, 4 runs (28 atoms, 8 k-points, light settings): from 95 s (bands at 6 k-points) to 2.6 min (bands at 9 k-points) on 32 vCPUs (AMD EPYC), summing to 8.3 min.", "BoltzTraP2, band interpolation and Boltzmann transport, 3 runs (28 atoms): from 30 s (21 bands, 205 irreducible k-points) to 35 s (22 bands, 378 irreducible k-points) on 4 vCPUs (Intel Xeon), summing to 98 s.", "BoltzTraP2, band interpolation and search for valleys (28 atoms, 22 bands, 93 irreducible k-points): 4 s on 4 vCPUs (Intel Xeon).", "Together these used 7.3 vCPU-hours."]}}